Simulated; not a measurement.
{"material": "P6₃/mcm Sc₅Si₃(10-10) on P6/mmm LaZn₅(10-10)", "family": "joints between two conductors", "design": {"substrate": "LaZn5", "film": "Sc5Si3", "fit": 1}, "method": "One abrupt interface between two stoichiometric slabs in vacuum, at 0 K, with the film strained to the substrate. Indices are on the axes of each space group's standard setting. Each crystal was relaxed beforehand in r²SCAN+rVV10 in VASP. The learned potential PET-MAD ranked its faces and endings, and with D3 chose the arrangement, and but for magnetic metals and some other magnets set the film's thinning and inner displacements and each slab's far face, which DFT holds as they are. r²SCAN+rVV10 in our DFT code (PAW, 480 eV, dipole correction) relaxed up to 6 Å on each side of the interface, and the same atoms of each slab alone, for up to three pairs of endings. The values are those of the pair with the highest work of separation less the cost of its two cuts, which is the potential's less what the bare slabs gain in DFT.", "check_against_measurements": {"summary": "The works were compared with published values for 30 pairs. The 6 pairs of solid elements, whose values rest on estimated surface energies, were 0.27 J/m² off (root mean square), but the 24 of a metal on a carbide, nitride or boride, mostly measured as liquid drops and then raised by 28% (the median by which the solid metals' calculated surface energies exceed their liquids' measured surface tensions), were 1.3 J/m² too high on average, and their differences hardly beat predicting none (1.15 against 1.26 J/m²). The work functions of 41 faces, nearly all of elements, were 0.31 eV off, and 0.11 eV too low on average. Works between other compounds, and the distance, are unchecked. About a fifth of the library was added after this comparison: most of its magnets, ordered alloys and semimetals, every crystal of over 24 atoms, and those with Pr, Nd or a noble gas.", "properties": {"work of separation": {"bar": "missed, with an error in a change of 1.18 J/m², against a bar of 0.45 and 1.44 for predicting no change", "least_change_taken_as_resolved": "1.45 J/m²"}, "contact potential": {"bar": "missed, with an error in a change of 0.41 eV, against a bar of 0.30 and 0.82 for predicting no change", "least_change_taken_as_resolved": "0.45 eV"}}}, "warnings": ["Nothing tests how far the two crystals would react in time, or whether this interface could be grown. Other faces, endings or oxygen contents can give very different values."], "caution": "Some of these results are doubtful; see the notes after them.", "substrate": {"formula": "LaZn5", "space_group": "P6/mmm", "lattice_lengths_A": [5.41, 5.41, 4.183], "face": "(10-10)", "cells_in_the_ending": 1, "outer_planes_before_relaxing": "Zn, Zn₂ at 0.8 Å, Zn at 1.6 Å", "on_the_relaxed_bare_face": "each element's outermost atom lies at a depth of 0.0 Å for Zn and 3.0 Å for La", "bare_work_function_eV": 4.22}, "film": {"formula": "Sc5Si3", "space_group": "P6_3/mcm", "lattice_lengths_A": [7.882, 7.882, 5.826], "face": "(10-10)", "cells_in_the_ending": 1, "outer_planes_before_relaxing": "Sc₂, Sc₂ at 0.6 Å, Si₂ at 1.0 Å, Si₂ at 2.5 Å", "on_the_relaxed_bare_face": "each element's outermost atom lies at a depth of 0.0 Å for Sc and 0.7 Å for Si", "note": "The lattice lengths are the unstrained crystal's, and the bare levels the strained film's.", "bare_work_function_eV": 3.12}, "fit": "3 cells of Sc₅Si₃(10-10) on 6 of LaZn₅(10-10), with [1-21-3] along [1-216], in 135.8 Å² and 204 atoms; the film is strained by +2.4% and −3.7% in the plane and +0.6% along its normal", "values": {"work_of_separation_J_per_m2": 2.59, "shortest_distance_across_A": 2.37, "contact_potential_eV": -1.11}, "standard_errors": {}, "definitions": {"work_of_separation_J_per_m2": "The energy to part the interface into two relaxed slabs, with the film still strained.", "shortest_distance_across_A": "The shortest distance between an atom of the substrate and one of the film.", "contact_potential_eV": "The film's work function less the substrate's, on the bare faces that join."}, "search": ["the learned potential PET-MAD, with D3's dispersion, relaxed 72 placings of 9 pairs of endings, and has a work of separation of 2.81 J/m² for this one", "LaZn₅ ends, before relaxing and in one cell of its face, in Zn, Zn₂ at 0.8 Å, Zn at 1.6 Å", "Sc₅Si₃ ends, before relaxing and in one cell of its face, in Sc₂, Sc₂ at 0.6 Å, Si₂ at 1.0 Å, Si₂ at 2.5 Å"], "other_endings": ["in the same DFT with Sc₅Si₃ ending in Sc₂Si₂, Sc₂ at 1.6 Å, Sc₂ at 2.3 Å, Si₂ at 2.7 Å, which ranks 0.18 J/m² behind: contact potential −0.84 eV and work of separation 2.41 J/m², with a bare work function of 3.38 eV for Sc₅Si₃ and Si–Zn nearest across (its joined cell's furthest atom, of Zn, moved 2.89 Å; less sure, for a rearranged joined cell)", "in the same DFT with LaZn₅ ending in Zn, LaZn at 1.6 Å and Sc₅Si₃ ending in Sc₂Si₂, Sc₂ at 1.6 Å, Sc₂ at 2.3 Å, Si₂ at 2.7 Å, which ranks 0.31 J/m² behind: contact potential −0.61 eV and work of separation 2.43 J/m², with a bare work function of 3.99 eV for LaZn₅, a bare work function of 3.38 eV for Sc₅Si₃ and Si–Zn nearest across (its joined cell's furthest atom, of Zn, moved 2.45 Å; less sure, for a rearranged joined cell, a rearranged bare slab and the start of a reaction or of mixing)"], "bonding": "shortest distance across 2.37 Å (Si–Zn, the film's atom first); contacts within 1.17 times their covalent radii and 0.7 Å of both atoms' shortest: Si–Zn 4.4 per nm² at 2.37–2.61 Å, Sc–Zn 35.4 per nm² at 2.65–3.40 Å", "structure": {"cell_A": [[8.366, 5.41, 0.0], [-8.366, 10.82, 0.0], [0.0, 0.0, 40.32]], "symbols": "La Zn Zn Zn Zn Zn La Zn Zn Zn Zn Zn La Zn Zn Zn Zn Zn La Zn Zn Zn Zn Zn La Zn Zn Zn Zn Zn La Zn Zn Zn Zn Zn La Zn Zn Zn Zn Zn La Zn Zn Zn Zn Zn La Zn Zn Zn Zn Zn La Zn Zn Zn Zn Zn La Zn Zn Zn Zn Zn La Zn Zn Zn Zn Zn La Zn Zn Zn Zn Zn La Zn Zn Zn Zn Zn La Zn Zn Zn Zn Zn La Zn Zn Zn Zn Zn La Zn Zn Zn Zn Zn La Zn Zn Zn Zn Zn Sc Sc Si Si Sc Sc Sc Sc Si Si Si Si Sc Sc Sc Sc Sc Sc Si Si Sc Sc Sc Sc Si Si Si Si Sc Sc Sc Sc Sc Sc Si Si Sc Sc Sc Sc Si Si Si Si Sc Sc Sc Sc Sc Sc Si Si Sc Sc Sc Sc Si Si Si Si Sc Sc Sc Sc Sc Sc Si Si Sc Sc Sc Sc Si Si Si Si Sc Sc Sc Sc Sc Sc Si Si Sc Sc Sc Sc Si Si Si Si Sc Sc Sc Sc", "substrate_atoms": 108, "positions_from_the_learned_potential_A": [[-4.18, 8.12, 7.25], [-2.1, 10.82, 7.34], [4.18, 10.82, 8.79], [-2.1, 6.8, 9.56], [-2.09, 9.43, 9.56], [-4.19, 8.11, 10.35], [-4.18, 10.82, 11.88], [-2.09, 8.11, 11.89], [-4.18, 8.11, 13.4], [-2.09, 9.47, 14.19], [-2.09, 6.76, 14.19], [-4.19, 10.79, 14.94], [-4.23, 8.08, 16.47], [-2.16, 10.78, 16.48], [4.04, 10.49, 19.61], [-2.14, 6.71, 18.74], [-2.11, 9.35, 18.6], [-4.21, 7.93, 19.46], [4.18, 2.71, 7.25], [6.27, 5.41, 7.34], [-4.19, 10.82, 8.79], [-2.1, 12.21, 9.56], [-2.09, 14.84, 9.56], [4.18, 2.7, 10.35], [4.18, 5.41, 11.88], [-2.09, 13.52, 11.89], [4.18, 2.7, 13.4], [-2.09, 14.88, 14.19], [-2.09, 12.17, 14.19], [4.2, 5.45, 15.02], [-4.09, 13.42, 16.5], [6.39, 5.39, 16.53], [-4.19, 10.84, 18.46], [-2.29, 12.36, 19.53], [-1.71, 14.94, 19.14], [4.29, 3.54, 19.47], [-0.0, 2.71, 7.25], [2.09, 5.41, 7.34], [8.36, 5.41, 8.79], [2.09, 1.39, 9.56], [2.09, 4.02, 9.56], [-0.0, 2.7, 10.35], [0.0, 5.41, 11.88], [2.09, 2.7, 11.89], [0.0, 2.7, 13.4], [2.09, 4.06, 14.19], [-6.27, 12.17, 14.19], [-0.0, 5.43, 14.9], [0.0, 2.78, 16.47], [2.0, 5.48, 16.47], [-8.26, 10.78, 18.06], [2.01, 1.46, 18.53], [2.12, 3.98, 18.54], [0.1, 3.13, 19.67], [-0.0, 8.12, 7.25], [2.09, 10.82, 7.34], [-0.0, 5.41, 8.79], [2.09, 6.8, 9.56], [2.09, 9.43, 9.56], [-0.0, 8.11, 10.35], [0.0, 10.82, 11.88], [2.09, 8.11, 11.89], [-0.0, 8.11, 13.4], [2.09, 9.47, 14.19], [2.09, 6.76, 14.19], [-0.03, 10.8, 14.96], [-0.01, 8.07, 16.52], [2.08, 10.77, 16.44], [0.05, 5.45, 18.41], [2.16, 6.7, 18.81], [1.93, 9.38, 18.66], [-0.15, 8.06, 19.67], [-0.0, 13.52, 7.25], [-6.28, 10.82, 7.34], [-0.0, 10.82, 8.79], [2.09, 12.21, 9.56], [-6.28, 9.43, 9.56], [-0.0, 13.52, 10.35], [-8.36, 10.82, 11.88], [2.09, 13.52, 11.89], [-0.0, 13.52, 13.4], [-6.27, 9.47, 14.19], [2.09, 12.17, 14.19], [-8.35, 10.83, 14.95], [0.0, 13.52, 16.42], [-6.22, 10.8, 16.49], [-0.15, 10.87, 18.05], [2.22, 11.95, 18.63], [-6.31, 9.68, 19.55], [0.25, 13.14, 19.39], [4.18, 8.12, 7.25], [-2.1, 5.41, 7.34], [4.18, 5.41, 8.79], [6.27, 6.8, 9.56], [-2.09, 4.02, 9.56], [4.18, 8.11, 10.35], [-4.18, 5.41, 11.88], [6.27, 8.11, 11.89], [4.18, 8.11, 13.4], [-2.09, 4.06, 14.19], [6.27, 6.76, 14.19], [4.18, 10.78, 14.94], [4.15, 8.25, 16.73], [-2.1, 5.49, 16.43], [4.22, 5.35, 17.71], [6.49, 7.0, 18.63], [-2.13, 4.17, 18.54], [4.51, 6.35, 19.9], [0.68, 3.7, 33.07], [-6.4, 9.58, 33.06], [-1.14, 15.2, 32.98], [3.78, 3.49, 32.99], [-0.41, 0.78, 31.33], [-5.31, 12.49, 31.33], [-5.65, 7.54, 30.73], [-0.07, 13.85, 30.78], [-6.22, 10.2, 30.39], [0.5, 3.08, 30.4], [7.48, 4.89, 28.88], [3.53, 2.98, 28.88], [-4.26, 11.15, 28.49], [1.32, 1.23, 28.45], [-6.7, 8.87, 27.86], [0.98, 4.41, 27.86], [7.57, 5.2, 26.2], [3.44, 2.67, 26.2], [0.17, 2.44, 26.2], [-5.89, 10.84, 26.2], [0.97, 4.41, 24.51], [-6.67, 8.85, 24.56], [-4.26, 11.19, 23.92], [1.29, 1.19, 23.94], [3.45, 2.99, 23.52], [7.41, 4.94, 23.55], [0.48, 3.03, 22.06], [-6.19, 10.17, 22.09], [5.48, 3.94, 21.84], [2.69, 4.84, 21.59], [-5.28, 12.49, 21.06], [-0.37, 0.66, 20.98], [3.47, 10.91, 33.07], [4.75, 5.97, 33.06], [1.65, 6.18, 32.98], [-1.79, 5.29, 32.99], [2.38, 8.0, 31.33], [-2.52, 3.48, 31.33], [5.5, 3.93, 30.73], [2.72, 4.84, 30.78], [4.94, 6.59, 30.39], [3.29, 10.29, 30.4], [1.9, 6.7, 28.88], [-2.05, 4.78, 28.88], [-1.47, 2.13, 28.49], [4.11, 8.44, 28.45], [4.45, 5.26, 27.86], [-4.59, 6.21, 27.86], [1.99, 7.01, 26.2], [-2.14, 4.47, 26.2], [2.96, 9.66, 26.2], [5.26, 7.23, 26.2], [-4.56, 6.22, 24.56], [4.41, 5.25, 24.59], [-1.47, 2.14, 23.93], [4.11, 8.46, 24.0], [-2.02, 4.79, 23.47], [1.87, 6.71, 23.48], [3.43, 10.32, 22.12], [4.91, 6.59, 22.22], [-0.06, 5.7, 21.5], [-2.82, 6.73, 21.68], [-2.49, 3.4, 21.1], [2.42, 8.09, 21.12], [-2.11, 12.72, 33.07], [-0.83, 7.78, 33.06], [-3.93, 7.98, 32.98], [0.99, 12.51, 32.99], [-3.2, 9.8, 31.33], [0.26, 10.69, 31.33], [-0.07, 5.74, 30.73], [-2.86, 6.64, 30.78], [-0.64, 8.4, 30.39], [-2.29, 12.1, 30.4], [-3.67, 8.5, 28.88], [0.74, 11.99, 28.88], [1.32, 9.34, 28.49], [-1.47, 10.25, 28.45], [-1.13, 7.06, 27.86], [-1.81, 13.43, 27.86], [-3.58, 8.81, 26.2], [0.65, 11.68, 26.2], [-2.62, 11.46, 26.2], [-0.32, 9.03, 26.2], [-1.8, 13.42, 24.58], [-1.08, 7.06, 24.52], [1.36, 9.4, 23.9], [-1.49, 10.2, 23.92], [0.72, 11.97, 23.51], [-3.75, 8.52, 23.52], [-2.31, 12.09, 22.11], [-0.55, 8.39, 22.07], [-5.75, 7.44, 21.62], [-0.11, 13.92, 21.86], [0.13, 10.76, 20.94], [-3.33, 9.85, 21.12]], "relaxed_positions_A": [[-4.18, 8.12, 7.25], [-2.1, 10.82, 7.34], [4.18, 10.82, 8.79], [-2.1, 6.8, 9.56], [-2.09, 9.43, 9.56], [-4.19, 8.11, 10.35], [-4.18, 10.82, 11.88], [-2.09, 8.11, 11.89], [-4.18, 8.11, 13.4], [-2.09, 9.47, 14.19], [-2.09, 6.76, 14.19], [-4.19, 10.76, 14.95], [-4.21, 8.04, 16.53], [-2.17, 10.7, 16.54], [4.08, 10.62, 19.73], [-2.14, 6.72, 18.77], [-2.06, 9.37, 18.78], [-4.23, 8.0, 19.56], [4.18, 2.71, 7.25], [6.27, 5.41, 7.34], [-4.19, 10.82, 8.79], [-2.1, 12.21, 9.56], [-2.09, 14.84, 9.56], [4.18, 2.7, 10.35], [4.18, 5.41, 11.88], [-2.09, 13.52, 11.89], [4.18, 2.7, 13.4], [-2.09, 14.88, 14.19], [-2.09, 12.17, 14.19], [4.19, 5.47, 15.04], [-4.12, 13.42, 16.51], [6.38, 5.42, 16.56], [-4.23, 10.78, 18.48], [-2.32, 12.33, 19.7], [-1.77, 14.93, 19.19], [4.24, 3.49, 19.55], [-0.0, 2.71, 7.25], [2.09, 5.41, 7.34], [8.36, 5.41, 8.79], [2.09, 1.39, 9.56], [2.09, 4.02, 9.56], [-0.0, 2.7, 10.35], [0.0, 5.41, 11.88], [2.09, 2.7, 11.89], [0.0, 2.7, 13.4], [2.09, 4.06, 14.19], [-6.27, 12.17, 14.19], [0.01, 5.46, 14.92], [-0.01, 2.79, 16.48], [2.02, 5.49, 16.53], [-8.28, 10.76, 18.14], [1.99, 1.43, 18.56], [2.13, 3.96, 18.56], [0.13, 3.13, 19.74], [-0.0, 8.12, 7.25], [2.09, 10.82, 7.34], [-0.0, 5.41, 8.79], [2.09, 6.8, 9.56], [2.09, 9.43, 9.56], [-0.0, 8.11, 10.35], [0.0, 10.82, 11.88], [2.09, 8.11, 11.89], [0.0, 8.11, 13.4], [2.09, 9.47, 14.19], [2.09, 6.76, 14.19], [-0.03, 10.79, 14.98], [-0.01, 8.08, 16.58], [2.07, 10.78, 16.48], [0.09, 5.46, 18.53], [2.23, 6.69, 18.95], [1.93, 9.42, 18.75], [-0.06, 7.94, 19.8], [-0.0, 13.52, 7.25], [-6.28, 10.82, 7.34], [-0.0, 10.82, 8.79], [2.09, 12.21, 9.56], [-6.28, 9.43, 9.56], [-0.0, 13.52, 10.35], [-8.36, 10.82, 11.88], [2.09, 13.52, 11.89], [0.0, 13.52, 13.4], [-6.27, 9.47, 14.19], [2.09, 12.17, 14.19], [-8.35, 10.84, 14.96], [0.0, 13.52, 16.43], [-6.25, 10.83, 16.5], [-0.16, 10.91, 18.07], [2.19, 11.97, 18.69], [-6.31, 9.74, 19.75], [0.22, 13.16, 19.49], [4.18, 8.12, 7.25], [-2.1, 5.41, 7.34], [4.18, 5.41, 8.79], [6.27, 6.8, 9.56], [-2.09, 4.02, 9.56], [4.18, 8.11, 10.35], [-4.18, 5.41, 11.88], [6.27, 8.11, 11.89], [4.18, 8.11, 13.4], [-2.09, 4.06, 14.19], [6.27, 6.76, 14.19], [4.18, 10.8, 14.95], [4.16, 8.29, 16.74], [-2.07, 5.49, 16.45], [4.24, 5.36, 17.82], [6.47, 7.01, 18.65], [-2.1, 4.19, 18.58], [4.61, 6.31, 20.05], [0.67, 3.71, 33.16], [-6.42, 9.59, 33.15], [-1.15, 15.2, 33.07], [3.77, 3.5, 33.07], [-0.43, 0.79, 31.42], [-5.33, 12.5, 31.42], [-5.66, 7.55, 30.82], [-0.09, 13.86, 30.86], [-6.23, 10.21, 30.48], [0.49, 3.09, 30.49], [7.47, 4.9, 28.97], [3.52, 2.98, 28.97], [-4.27, 11.15, 28.58], [1.31, 1.24, 28.54], [-6.72, 8.88, 27.95], [0.97, 4.42, 27.95], [7.56, 5.21, 26.29], [3.43, 2.67, 26.29], [0.15, 2.45, 26.29], [-5.91, 10.84, 26.29], [1.0, 4.42, 24.59], [-6.63, 8.8, 24.65], [-4.23, 11.31, 24.01], [1.22, 1.09, 24.02], [3.3, 3.02, 23.57], [7.19, 5.05, 23.59], [0.54, 3.01, 22.17], [-6.08, 10.12, 22.26], [5.4, 3.74, 21.91], [2.74, 4.98, 21.7], [-5.48, 12.51, 21.12], [-0.5, 0.73, 21.03], [3.46, 10.92, 33.16], [4.73, 5.98, 33.15], [1.63, 6.19, 33.07], [-1.81, 5.3, 33.07], [2.36, 8.01, 31.42], [-2.54, 3.48, 31.42], [5.49, 3.94, 30.82], [2.7, 4.84, 30.86], [4.92, 6.6, 30.48], [3.27, 10.3, 30.49], [1.89, 6.7, 28.97], [-2.06, 4.79, 28.97], [-1.48, 2.14, 28.58], [4.1, 8.45, 28.54], [4.44, 5.27, 27.95], [-4.61, 6.22, 27.95], [1.98, 7.01, 26.29], [-2.15, 4.48, 26.29], [2.94, 9.66, 26.29], [5.25, 7.24, 26.29], [-4.51, 6.24, 24.68], [4.43, 5.22, 24.68], [-1.44, 2.31, 24.04], [4.04, 8.31, 24.09], [-2.27, 4.86, 23.48], [1.65, 6.83, 23.49], [3.72, 10.31, 22.29], [5.12, 6.49, 22.35], [-0.16, 5.56, 21.58], [-2.71, 6.99, 21.71], [-2.5, 3.37, 21.14], [2.49, 8.2, 21.2], [-2.12, 12.73, 33.16], [-0.84, 7.78, 33.15], [-3.94, 7.99, 33.07], [0.98, 12.51, 33.07], [-3.21, 9.81, 31.42], [0.25, 10.7, 31.42], [-0.09, 5.74, 30.82], [-2.88, 6.65, 30.86], [-0.66, 8.4, 30.48], [-2.3, 12.1, 30.49], [-3.69, 8.51, 28.97], [0.73, 12.0, 28.97], [1.31, 9.35, 28.58], [-1.48, 10.25, 28.54], [-1.14, 7.07, 27.95], [-1.82, 13.43, 27.95], [-3.6, 8.82, 26.29], [0.64, 11.69, 26.29], [-2.64, 11.47, 26.29], [-0.33, 9.04, 26.29], [-1.77, 13.43, 24.68], [-1.07, 7.02, 24.63], [1.43, 9.57, 23.98], [-1.54, 10.07, 24.0], [0.53, 12.01, 23.53], [-3.9, 8.6, 23.56], [-2.1, 12.05, 22.27], [-0.29, 8.29, 22.25], [-5.8, 7.29, 21.69], [-0.05, 14.1, 21.95], [0.02, 10.69, 20.95], [-3.42, 9.98, 21.19]], "largest_force_eV_per_A": 0.046}, "notes_on_the_results": {"warnings": ["The joined cell has rearranged, moving an atom of Zn in LaZn₅ by 1.9 Å, and another search could end elsewhere."]}, "run_times": ["structure search with the learned potential PET-MAD and D3 (204 atoms): 421 s on 16 vCPUs (AMD EPYC).", "r²SCAN+rVV10 relaxation of a slab in our DFT code, 7 runs (96 to 204 atoms): 119 to 1,382 s each on 16 vCPUs (Intel Xeon).", "r²SCAN+rVV10 single point of a slab in our DFT code, 3 runs (204 atoms): 371 to 799 s each on 60 vCPUs (AMD EPYC, Intel Xeon).", "r²SCAN+rVV10 single point of a slab in our DFT code, 4 runs (96 to 108 atoms): 302 to 537 s each on 16 vCPUs (Intel Xeon)."]}